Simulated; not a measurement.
{"formula": "Sr2As2O7", "space_group": "C2/m", "property": "elastic stiffness", "method": {"name": "r²SCAN, from the stresses under strains of about 1% with the atoms relaxed, at 0 K", "program": "dft", "known_error": "In our tests of r²SCAN on semiconductors and insulators without moments, the bulk modulus was typically 6% from the measured one (167 crystals), and the shear modulus 4%, mostly too high (57)."}, "notes": ["The constants are the independent ones, in Voigt's notation, with x along a and y in the plane of a and b.", "The first three moduli are a polycrystal's, as Hill's means of Reuss's and Voigt's bounds, and they give the sound speeds and the Debye temperature. The hydrostatic bulk modulus is a single crystal's, in the limit of zero pressure. The minimum conductivity is Cahill's estimate of what vibrations alone would carry in the same solid fully disordered, at high temperature, and isn't the crystal's.", "An elastically stable crystal can still have unstable vibrations.", "The remaining notes are on the crystal's structure and ground state.", "The gap in r²SCAN is typically 20 to 30% too narrow, by our tests."], "caution": "Some of these results are doubtful; see the notes after them.", "values": {"bulk_modulus_GPa": 73.9, "shear_modulus_GPa": 27.3, "young_modulus_GPa": 72.9, "poisson_ratio": 0.34, "elastically_stable": true, "elastic_constants_GPa": {"C11": 145, "C12": 44.6, "C13": 54.9, "C22": 103, "C23": 67.5, "C33": 94.1, "C44": 40.0, "C55": 46.7, "C66": 27.3, "C15": -16.9, "C25": 25.6, "C35": 8.4, "C46": 22.9}, "density_g_per_cm3": 4.06, "hydrostatic_bulk_modulus_GPa": 72.6, "bulk_modulus_bounds_GPa": [72.6, 75.2], "shear_modulus_bounds_GPa": [20.1, 34.5], "universal_anisotropy_index": 3.6, "bulk_over_shear_modulus": 2.71, "young_moduli_along_x_y_z_GPa": [98.6, 44.4, 44.5], "linear_compressibilities_along_x_y_z_per_TPa": [2.78, 6.04, 4.96], "longitudinal_sound_speed_km_per_s": 5.21, "transverse_sound_speed_km_per_s": 2.59, "mean_sound_speed_km_per_s": 2.91, "debye_temperature_K": 342, "minimum_lattice_thermal_conductivity_W_per_m_K": 0.9}, "structure": {"cell": {"a": 7.384, "b": 9.842, "c": 5, "beta": 100.58}, "sites": [["Sr", "4g", 0, 0.3047, 0], ["As", "4i", 0.2199, 0, 0.4143], ["O", "2c", 0, 0, 0.5], ["O", "4i", 0.367, 0, 0.7099], ["O", "8j", 0.2317, 0.1417, 0.2342]], "relaxed_in": "r²SCAN", "starting_structure": "a calculated one, made by putting other elements into a structure from the Materials Project or the Crystallography Open Database and relaxing it with the learned potential PET-OMat"}, "ground_state": {"method": "r²SCAN", "program": "dft", "energy_above_hull_meV_per_atom": 38, "magnetic_order": "none"}, "notes_on_the_results": {"notes": ["The crystal is so anisotropic that its polycrystal's shear modulus, and what follows from that, is only a rough guide."]}, "run_times": {"this_property": ["r²SCAN relaxation in a fixed cell for the elastic constants, 9 runs (11 atoms, 120 k-points): from 13 s (1 step) to 70 s (5 steps) on 4 vCPUs, summing to 4.2 min."]}}